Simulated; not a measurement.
{"formula": "ScRh5", "space_group": "Cmmm", "property": "orbital make-up of the electronic states", "method": {"name": "r²SCAN, with Löwdin's projections of the states", "program": "our DFT code", "known_error": "In our tests on 61 crystals, our DFT code and VASP agreed within 0.05 eV on a centre and 1 point on a share nine times in ten, but another choice of orbitals often changes a share by 10 to 60% of itself, and typically moves a centre by 0.1 eV, or by 0.3 for an early metal's d and 0.7 for a metal's p."}, "notes": ["Our DFT code projects the states on free atoms' orbitals, made orthogonal by Löwdin's method, and our own script averages over energy, so counts and shares are approximate.", "A shell's centre is the mean energy of the middle 80% of its filled states, over all its element's atoms, and its marks are the means around their 10% and 90% points. Its count includes its share of the bonds, so a formally empty shell has one too.", "Energies are from the Fermi level, and states are counted down to −12 eV, or −17 for Sc 3d. A shell may have gaps between its marks, so its centre is a mean and needn't be a level. Weight in a distant band can pull a mark far out, and the centre too.", "Densities of states are of both spins, and are converged to about 5%, except beside narrow peaks and in dips. Those at the Fermi level are averaged over about 0.1 eV, so beside a steep edge they take in its tail.", "The rest of the states lies in shells that aren't named, such as most elements' outer s, or in no orbital, as between the atoms. Most metals' empty p shells aren't projected on, so their neighbours' counts and shares take in part of that weight.", "The d shell of Sc is wide enough to take in part of the neighbours' states, so its weight in the filled states and at the Fermi level can be too high."], "structure": {"cell": {"a": 3.845, "b": 11.797, "c": 3.831}, "sites": [["Sc", "2a", 0, 0, 0], ["Rh", "2c", 0.5, 0, 0.5], ["Rh", "4i", 0, 0.3293, 0], ["Rh", "4j", 0, 0.1717, 0.5]], "relaxed_in": "r²SCAN", "starting_structure": "a calculated one from the Open Quantum Materials Database"}, "values": {"filled_shells": {"Sc 3d": {"electrons_per_atom": 1.8, "centre_eV": -2.45, "lower_mark_eV": -4.7, "upper_mark_eV": -0.5}, "Rh 4d": {"electrons_per_atom": 8.2, "centre_eV": -2.74, "lower_mark_eV": -4.9, "upper_mark_eV": -0.7}}, "states_at_the_fermi_level_per_eV_per_atom": 1.11, "mean_states_per_eV_per_atom_in_ranges_from_the_fermi_level": {"−1.5 to 0 eV": 1.34, "−0.3 to 0 eV": 1.11, "0 to 0.3 eV": 1.18, "0 to 1.5 eV": 0.74}, "shares_at_the_fermi_level_percent": {"Rh 4d": 89, "Sc 3d": 4, "the rest": 7}, "states_at_the_fermi_level_per_eV_per_atom_of_its_element": {"Sc 3d": 0.29, "Rh 4d": 1.18}}, "ground_state": {"method": "r²SCAN", "program": "our DFT code", "energy_above_hull_meV_per_atom": 58, "magnetic_order": "none"}, "notes_on_the_results": {"notes": ["Within 1.5 eV of the Fermi level the density of states, per eV and atom and averaged over about 0.1 eV, is highest (1.67) at −1.05 eV. Within 1.5 eV of the Fermi level it is lowest (0.31) at +1.35 eV."]}, "run_times": {"this_property": ["Our DFT code, r²SCAN single point with density of states (6 atoms, 900 k-points, 5,508-point k-mesh for the density of states): 22 s on 16 vCPUs (AMD EPYC)."]}}